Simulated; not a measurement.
{"formula": "CsCl", "space_group": "Pm-3m", "property": "the optical frequencies, with the atoms that move in each", "method": {"name": "lattice dynamics at Γ, starting from the crystal as relaxed in AM05", "program": "VASP 6.6.1", "run_in": "AM05", "as_run": ["VASP calculated the vibrations at Γ from displacements in AM05, for the relaxed crystal."], "in_general": "The harmonic frequencies at the zone centre of the primitive cell are calculated in the ground state's own method and magnetic order, for a metal or an insulator. They leave out the longitudinal shift, anharmonicity and the rest of the zone, so they can't show that a crystal is stable. Against 15 or more crystals' measurements, r²SCAN's and HSE06's highest frequency was typically 2 or 3% off, more if soft. Our DFT code gives the force constants, or VASP the forces on displaced atoms, from which our own scripts take them. The scripts impose the crystal's symmetry and the acoustic sum rule, and find the modes."}, "notes": ["VASP calculated the vibrations at Γ from displacements in AM05, for the relaxed crystal."], "values": {"lowest_optical_vibration_at_Γ_in_cm⁻¹": 75, "highest_vibration_at_Γ_without_the_longitudinal_shift_in_cm⁻¹": 75}, "structure": {"cell": {"a": 4.158}, "sites": [["Cs", "1a", 0, 0, 0], ["Cl", "1b", 0.5, 0.5, 0.5]], "relaxed_in": "AM05", "starting_structure": "a measured one from the Crystallography Open Database"}, "notes_on_the_results": {"notes": ["Optical vibrations at Γ in cm⁻¹: 75 (×3). Its kinetic energy is 79% Cl and 21% Cs. In a polar crystal these are the transverse frequencies.", "Each element's frequency in cm⁻¹, if one of its atoms moved in every primitive cell, all in step, with the other atoms held, as a root mean square over sites and directions: Cs 34 and Cl 67. The root mean square of all the frequencies at Γ, with the three acoustic ones as zero, is 53 cm⁻¹."]}, "run_times": {"this_calculation": ["VASP, AM05 forces in one displaced cell for Γ phonons, 2 runs (2 atoms, 128 k-points): 36 to 40 s each on 16 vCPUs."]}}